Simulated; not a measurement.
{"formula": "Ni8Pd", "space_group": "I4/mmm", "property": "electric field gradients and quadrupole couplings", "method": {"name": "r²SCAN", "program": "our DFT code", "known_error": "In our tests on 74 crystals, none a known magnet or with a U, 83 quadrupole couplings lay typically 10% from the measured ones, but small ones can be far off, and in four salts with nearly degenerate d orbitals Fe's Mössbauer splittings were mostly 1.6 to 3 times too large."}, "notes": ["The gradients are for atoms at rest. Vzz is the tensor's principal value of largest size. A coupling is the size of eQVzz/h, for the isotope's tabulated quadrupole moment Q (Stone, IAEA, INDC(NDS)-0833, 2021). A site's number counts its element's sites in the structure's order.", "The gradient at Pd is what is left of large parts that cancel. In our repeats of gradients over 0.3 × 10²¹ V/m² that passed our other checks, our DFT code's and VASP's sizes differed by over a quarter at 3 of 36 sites of Pd and 12 of 55 of Pt.", "The gradients are those of the magnetic state, whose order, uneven filling of the orbitals or slight distortion can give a site a gradient or an asymmetry that the structure's symmetry forbids. Where it makes a site's atoms differ, the largest is given. An NQR line leaves out the hyperfine field of that order, which would split it.", "The remaining notes are on the crystal's structure and ground state.", "r²SCAN can give a metal moments that are too large, or that the real one lacks, and can choose the wrong order."], "caution": "Some of these results are doubtful; see the notes after them.", "structure": {"cell": {"a": 7.509, "c": 3.529}, "sites": [["Ni", "8h", 0.3278, 0.3278, 0], ["Ni", "8i", 0.3384, 0, 0], ["Pd", "2a", 0, 0, 0]], "relaxed_in": "r²SCAN", "starting_structure": "a calculated one from the Alexandria database"}, "values": {"sites": {"Ni1": {"Vzz_1e21_V_per_m2": 0.09, "asymmetry": 0.8, "Vzz_axis": "at right angles to c", "isotope": "61Ni", "quadrupole_coupling_size_MHz": 0.351, "highest_NQR_line_MHz": 0.193}, "Ni2": {"Vzz_1e21_V_per_m2": 0.17, "asymmetry": 0.79, "Vzz_axis": "at right angles to c (towards a neighbouring Ni)", "isotope": "61Ni", "quadrupole_coupling_size_MHz": 0.672, "highest_NQR_line_MHz": 0.369}, "Pd": {"Vzz_1e21_V_per_m2": 0.66, "asymmetry": 0.0, "isotope": "105Pd", "quadrupole_coupling_size_MHz": 10.6, "highest_NQR_line_MHz": 3.17}}}, "ground_state": {"method": "r²SCAN", "program": "our DFT code", "energy_above_hull_meV_per_atom": 23, "magnetic_order": "ferromagnetic"}, "notes_on_the_results": {"notes": ["At Ni1, a coarser mesh of k-points changes the gradient by 27%.", "At Ni2, a coarser mesh of k-points changes the gradient by 12%.", "By Löwdin's projections, Ni1's d orbitals hold 8.79 electrons, and dxy + dx²−y² − (dxz + dyz)/2 − dz² is −0.02, with z along the axis of Vzz; Ni2's d orbitals hold 8.78 electrons, and dxy + dx²−y² − (dxz + dyz)/2 − dz² is 0.00, with z along the axis of Vzz. These counts move charge from anions to cations, so they compare only between sites with like neighbours, and to about 0.03 electron. A positive imbalance makes Vzz more positive, but uneven p orbitals, which aren't counted, often outweigh it.", "The gradient at Ni1 and Ni2 is less sure than the known error says. In our repeats of gradients over 0.3 × 10²¹ V/m² that passed our other checks, our DFT code's and VASP's sizes differed by over a quarter at 17 of 48 sites of Ni and 12 of 44 of Ir, against 4% of all others.", "At Pd, a coarser mesh of k-points may change the gradient by up to a quarter, or by 0.04 × 10²¹ V/m² where it is small."]}, "run_times": {"this_property": ["Our DFT code, r²SCAN single point with electric field gradients, 2 runs (9 atoms, spin-polarised): 61 s (2,187 k-points) and 65 s (3,993 k-points) on 16 vCPUs (AMD EPYC).", "Our DFT code, r²SCAN single point (9 atoms, 1,029 k-points, spin-polarised): 2.0 min on 4 vCPUs (AMD EPYC).", "Together these used 41 vCPU-minutes."]}}